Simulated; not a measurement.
{"formula": "Y3InO", "space_group": "P6_3/mmc", "property": "magnetic moments under pressure", "method": {"name": "r²SCAN, from cells of slightly less and more volume with the shape and atoms relaxed, at 0 K", "program": "dft", "known_error": "In our tests of r²SCAN on three strongly magnetic metals, the net moment's fall with pressure was within 12% of the measured one in two of them, but three times too small in YFe₂, and in 29 crystals whose d ln m/d ln V was 1 or more, another meta-GGA found no magnetic order in half, and typically differed by a factor of two in the rest."}, "notes": ["The remaining notes are on the crystal's structure and ground state.", "r²SCAN can give a metal moments that are too large, or that the real one lacks, and can choose the wrong order."], "caution": "Some of these results are doubtful; see the notes after them.", "structure": {"cell": {"a": 6.789, "c": 5.614}, "sites": [["Y", "6h", 0.8338, 0.6676, 0.25], ["In", "2c", "1/3", "2/3", 0.25], ["O", "2a", 0, 0, 0]], "relaxed_in": "r²SCAN", "starting_structure": "a calculated one from the Alexandria database"}, "values": {"log_moment_slope_with_log_volume": null, "hydrostatic_bulk_modulus_GPa": 71.8}, "ground_state": {"method": "r²SCAN", "program": "dft", "energy_above_hull_meV_per_atom": 26, "magnetic_order": "ferromagnetic", "kind_of_order_is_decided_in_this_method": false}, "notes_on_the_results": {"notes": ["With 2% less and more volume (steps of 0.02 in ln V), and the shape and atoms relaxed, in the same magnetic order, the pressure changes by +1.46 and −1.41 GPa, which is a bulk modulus of 71.8 GPa. Each 1% of volume changes a by 0.34% and c by 0.32%.", "The integral of the spin density's size, which is 0.34 μB per atom, changes by −6.74% when squeezed and by +3.57% when stretched. Those make no single slope, as where the spin state changes. The squeezed side alone gives a d ln m/d ln V of 3.37 and the stretched side 1.78, and neither counts as a result.", "The remaining notes are on the crystal's structure and ground state.", "Another structure of this formula, one built by analogy with a form of Pr₃InO, in space group Pm-3m, lies 11 meV per atom below the crystal."]}, "run_times": {"this_property": ["r²SCAN relaxation in a fixed cell, 7 runs (10 atoms, 576 k-points, spin-polarised): from 16 s (2 steps) to 31 s (3 steps) on 16 vCPUs (AMD EPYC), summing to 2.6 min."]}}